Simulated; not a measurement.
{"formula": "BaTi6O13", "space_group": "P-1", "property": "surface energy and band edges", "of": {"face": "(1 0 0)", "termination": "O, with O at 0.10 Å and TiO at 0.32 Å beneath it as cut"}, "method": {"name": "r²SCAN on a slab, with HSE06 for the band edges that are marked so", "program": "dft", "known_error": "In our tests on ten faces, ionisation energies were on average 0.4 eV off in HSE06 and 0.8 in r²SCAN, and up to 1.1 and 1.7 too low (MgO), and seven faces' affinities 0.3 and 0.4 eV off on average, and up to 0.9 and 1.2; the surface energy is untested."}, "notes": ["The cut breaks 11.3 Ba–O (2.81 to 3.23 Å) and 11.3 Ti–O (1.99 to 2.10 Å) bonds per nm², for the two new faces together.", "The slab is bare and stoichiometric. A learned potential (PET-OMat) chose its cut and starting positions, from which r²SCAN relaxed it, with its middle held. A reconstruction may have been missed.", "The remaining notes are on the crystal's structure and ground state.", "In a wide-gap oxide of Ti, V, Nb, Ta, Mo or W, the gap in r²SCAN is typically 0 to 15% below the measured edge of absorption, by our tests."], "caution": "Some of these results are doubtful; see the notes after them.", "values": {"surface_energy_J_per_m2": 0.78, "ionisation_energy_eV": 7.41, "electron_affinity_eV": 4.28, "ionisation_energy_hse06_eV": 8.19, "electron_affinity_hse06_eV": 3.88, "gap_at_face_eV": 3.14, "tensile_surface_stress_averaged_over_directions_N_per_m": -0.5, "outer_atoms_move_out_from_slab_middle_A": {"O": -0.01}}, "structure": {"cell": {"a": 7.481, "b": 7.538, "c": 9.893, "alpha": 72.44, "beta": 74.54, "gamma": 60.98}, "sites": [["Ba", "2i", 0.1757, 0.0313, 0.1307], ["Ti", "2i", 0.0919, 0.1554, 0.503], ["Ti", "2i", 0.1813, 0.3715, 0.7517], ["Ti", "2i", 0.2548, 0.5079, 0.2793], ["Ti", "2i", 0.2908, 0.5411, 0.9809], ["Ti", "2i", 0.3692, 0.7247, 0.5028], ["Ti", "2i", 0.4218, 0.9164, 0.7682], ["O", "2i", 0.0472, 0.4147, 0.3743], ["O", "2i", 0.0628, 0.6754, 0.1405], ["O", "2i", 0.1017, 0.8739, 0.5995], ["O", "2i", 0.1302, 0.542, 0.8721], ["O", "2i", 0.1909, 0.7115, 0.3767], ["O", "2i", 0.2236, 0.1513, 0.6397], ["O", "2i", 0.2406, 0.8288, 0.8904], ["O", "2i", 0.3317, 0.9899, 0.3875], ["O", "2i", 0.3442, 0.2925, 0.1395], ["O", "2i", 0.3734, 0.1308, 0.853], ["O", "2i", 0.3818, 0.4457, 0.6092], ["O", "2i", 0.4446, 0.5828, 0.117], ["O", "2i", 0.4827, 0.2763, 0.3666]], "relaxed_in": "r²SCAN", "starting_structure": "a measured one from the Crystallography Open Database", "slab": {"atoms": 120, "thickness_A": 19.4, "surface_cell": {"a": 7.54, "b": 9.89, "gamma": 72.4}}}, "ground_state": {"method": "r²SCAN", "program": "dft", "energy_above_hull_meV_per_atom": 1, "magnetic_order": "none"}, "notes_on_the_results": {"notes": ["Relaxing forms new Ti–O bonds of 1.93 Å in place of severed ones.", "It moves Ti atoms by up to 1.2 Å, so the values are of a face that has rearranged, and may no longer end as it was cut.", "The surface stress isn't converged with thickness: a thinner slab gives -0.2 N/m."]}, "run_times": {"this_property": ["The learned potential PET-OMat, first guess at the structure, which DFT may not use (40 atoms): 13 s on 4 vCPUs (AMD EPYC).", "The learned potential PET-OMat, screening and relaxations of candidate slabs, 4 runs: from 2.2 min (at most 128 atoms, 1 face) to 10 min (at most 128 atoms, 12 faces) on 16 vCPUs (AMD EPYC), summing to 23 min.", "r²SCAN relaxation in a fixed cell, 6 runs (cell with vacuum): from 48 s (80 atoms, 6 k-points, 7 steps) to 2.6 min (120 atoms, 9 k-points, 8 steps) on 16 vCPUs (AMD EPYC), summing to 8.6 min.", "r²SCAN single point, 13 runs: from 9 s (40 atoms, 24 k-points) to 81 s (120 atoms, 9 k-points, cell with vacuum) on 16 vCPUs, summing to 7.7 min.", "r²SCAN single point with band energies, 5 runs: from 8 s (40 atoms, 18 k-points, bands at 1 k-point) to 3.2 min (120 atoms, 6 k-points, bands at 17 k-points, cell with vacuum) on 16 vCPUs, summing to 8.2 min.", "HSE06 single point with band energies (40 atoms, 18 k-points, bands at 5 k-points): 56 s on 16 vCPUs (AMD EPYC).", "HSE06 single point, 2 runs (80 atoms, 4 k-points, cell with vacuum): 29 to 32 min each on 32 vCPUs (AMD EPYC).", "HSE06 single point (80 atoms, 4 k-points, cell with vacuum): 35 min on 16 vCPUs (AMD EPYC).", "Together these used 55 vCPU-hours.", "These runs were for 3 cuts of its faces together."]}}